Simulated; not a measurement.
{"formula": "ScUSe4", "space_group": "P2/m", "property": "band gap", "method": {"name": "HSE06, without phonons or spin–orbit coupling", "program": "dft", "known_error": "We have no test on such magnets, and in our tests on four magnetic dioxides of actinides HSE06 missed the measured gap by 0.3 eV on average."}, "notes": ["Whether the gap is direct is judged in the zone of the magnetic cell, which is twice as large as the crystal's primitive cell and folds its bands.", "Spin–orbit coupling, which is left out, splits a partly filled f shell, and may change this gap markedly.", "The remaining notes are on the crystal's structure and ground state.", "A partly filled 5f shell has several states in r²SCAN, and a calculation can end in one that is up to 0.1 eV per atom above the lowest, with another gap and another ranking of the magnetic orders.", "The ground state's moments on uranium are the spins alone, without the orbital moments that spin–orbit coupling brings. The real moments on uranium, and their order, may be quite different, or they may vanish.", "r²SCAN puts the filled 5f levels of uranium too high and the empty ones too low, so the real gap may be much wider than r²SCAN's.", "r²SCAN+rVV10 can choose the wrong magnetic order, or give one to a crystal that really has none."], "values": {"band_gap_eV": 1.58, "gap_type": "indirect", "least_direct_gap_eV": 1.77, "band_gap_with_spin_orbit_eV": null}, "structure": {"cell": {"a": 6.135, "b": 4.018, "c": 6.746, "beta": 89.81}, "sites": [["Sc", "1a", 0, 0, 0], ["U", "1f", 0, 0.5, 0.5], ["Se", "2m", 0.2501, 0, 0.3294], ["Se", "2n", 0.2417, 0.5, 0.8353]], "relaxed_in": "r²SCAN+rVV10", "starting_structure": "a calculated one from the Alexandria database"}, "ground_state": {"method": "r²SCAN+rVV10", "program": "dft", "energy_above_hull_meV_per_atom": 56, "band_gap_eV": 0.83, "band_gap_with_spin_orbit_eV": 0.78, "magnetic_order": "antiferromagnetic"}, "notes_on_the_results": {"notes": ["HSE06 with spin–orbit coupling isn't set up here for magnets. The change that the coupling makes in r²SCAN+rVV10 would leave a gap of 1.53 eV, but what it does to this partly filled shell there needn't hold in HSE06."]}, "run_times": {"this_property": ["HSE06 single point with band energies, 2 runs (12 atoms, 3×3×3 k-mesh, bands at 7 k-points, spin-polarised): 4.5 to 11 min each on 16 vCPUs.", "PBEsol+U single point, 2 runs (12 atoms, 9 k-points, spin-polarised): 13 to 19 s each on 4 vCPUs (Intel Xeon).", "PBEsol+U search for the lowest filling of the orbitals (12 atoms, 9 k-points, spin-polarised, light settings): 22 s on 4 vCPUs (Intel Xeon).", "Together these used 4.3 vCPU-hours."]}}